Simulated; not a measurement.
{"formula": "Na3Cu2O4", "space_group": "P2_1/c", "property": "relaxed structure and formation energy", "method": {"name": "r²SCAN", "program": "dft", "known_error": "On oxides and halides in our tests, it missed measured formation enthalpies by 0.07 eV per atom and volumes by 1% on average. Its competing phases and elements may have used any of our builds. Put on one zero, their energies agreed within 0.13 meV per atom in nine of ten, but about one magnetic run in fifty ended in another state."}, "notes": ["A learned potential took the relaxation's first steps, and DFT finished it. No distortion of lower symmetry was looked for, except any that an order of spins or orbitals brings, so the crystal may be unstable against one.", "The hull is built from a list of measured and predicted phases of these elements, in the same method. Most of those were relaxed by a learned potential and then loosely by DFT, which in a few left the potential's cell as it was.", "In our tests the cohesive energies of 22 transition metals missed by 0.4 eV per atom on average, and a compound carries its elements' errors in proportion.", "A label such as Na1 counts that element's sites, in the structure's order.", "The formation energy is relative to bcc Na, fcc Cu and O₂ molecules.", "Its gap is called direct or indirect in the zone of the magnetic cell, which is twice as large as the crystal's primitive cell and folds its bands.", "r²SCAN can choose the wrong magnetic order, or give one to a crystal that really has none."], "caution": "Some of these results are doubtful; see the notes after them.", "structure": {"cell": {"a": 5.641, "b": 11.023, "c": 8.227, "beta": 112.77}, "sites": [["Na", "4e", 0.1031, 0.0811, 0.3785], ["Na", "4e", 0.1082, 0.698, 0.8764], ["Na", "4e", 0.134, 0.1097, 0.9533], ["Cu", "4e", 0.4653, 0.5799, 0.2243], ["Cu", "4e", 0.4976, 0.6685, 0.736], ["O", "4e", 0.2381, 0.0567, 0.6945], ["O", "4e", 0.2368, 0.7182, 0.1706], ["O", "4e", 0.274, 0.5438, 0.7122], ["O", "4e", 0.2821, 0.206, 0.2342]], "relaxed_in": "r²SCAN", "before_relaxation": {"source": "a calculated one from the Materials Project", "space_group": "P2_1/c", "cell": {"a": 5.651, "b": 11.019, "c": 8.146, "beta": 112.17}, "sites": [["Na", "4e", 0.1031, 0.0786, 0.3794], ["Na", "4e", 0.1033, 0.7023, 0.8771], ["Na", "4e", 0.1387, 0.1022, 0.951], ["Cu", "4e", 0.4686, 0.5755, 0.2279], ["Cu", "4e", 0.4975, 0.6731, 0.7377], ["O", "4e", 0.2393, 0.0583, 0.6948], ["O", "4e", 0.2391, 0.7105, 0.1748], ["O", "4e", 0.2729, 0.5464, 0.7099], ["O", "4e", 0.2805, 0.1995, 0.2271]]}}, "values": {"formation_energy_eV_per_atom": -1.22, "energy_above_hull_meV_per_atom": 0, "cohesive_energy_eV_per_atom": 3.71, "band_gap_eV": 0.21, "gap_is_direct": false, "least_direct_gap_eV": 0.27, "density_g_per_cm3": 3.66, "volume_Å3_per_atom": 13.1, "magnetic_order": "antiferromagnetic", "kind_of_order_is_decided_in_this_method": true, "net_moment_μB_per_formula_unit": 0.0, "dimensions_of_bonding": 3, "is_polar": false, "nearest_neighbours_Å": {"Cu–O": 1.81, "Na–O": 2.25}, "neighbours": {"Na1 and Na2": "5 O at 2.25 to 2.56 Å", "Na3": "6 O (5 at 2.29 to 2.71 and 1 at 3.04 Å), 1 Na at 2.70 Å and 1 Cu at 2.76 Å", "Cu1": "4 O (2 at 1.92 and 2 at 1.93 Å) [CuO₄ square, angles 82 to 104°]", "Cu2": "4 O at 1.81 to 1.85 Å [CuO₄ square]", "O1 and O3": "2 Cu at 1.82 to 1.93 Å (94 to 95° apart) and 4 Na at 2.29 to 2.59 Å", "O2": "2 Cu at 1.84 and 1.93 Å (95° apart) and 4 Na (3 at 2.25 to 2.35 and 1 at 2.71 Å)", "O4": "2 Cu at 1.81 and 1.92 Å (96° apart) and 4 Na (2 at 2.29, 1 at 2.38 and 1 at 3.04 Å)"}, "shortest_distances_of_other_pairs_Å": {"Cu–Cu": 2.76}, "lowest_mixture_of_other_formulas": [{"formula": "Na8Cu5O10", "space_group": "Cm", "share_of_atoms": 0.852, "formation_energy_eV_per_atom": -1.226, "structure_is_from": "the Materials Project"}, {"formula": "NaCuO2", "space_group": "C2/m", "share_of_atoms": 0.148, "formation_energy_eV_per_atom": -1.158, "structure_is_from": "the Materials Project"}], "energy_above_that_mixture_meV_per_atom": -5}, "notes_on_the_results": {"notes": ["Through its 5 O, Na1 shares edges with 7 Na and 2 Cu, and corners with 1 Na (Na–O–Na 144°) and 6 Cu. Through its 5 O, Na2 shares a face with 1 Na, edges with 4 Na and 2 Cu, and corners with 3 Na (Na–O–Na 141 to 144°) and 6 Cu. Through its 6 O, Na3 shares a face with 1 Na, edges with 5 Na and 3 Cu, and corners with 4 Na (Na–O–Na 143 to 144°) and 6 Cu. Through its 4 O, Cu1 shares edges with 3 Na and 2 Cu, and corners with 10 Na. Through its 4 O, Cu2 shares edges with 4 Na and 2 Cu, and corners with 8 Na.", "Another structure of this formula, one built by analogy with a form of K₃Cu₂O₄, in space group Cmcm, lies 3 meV per atom above the crystal, which counts as a tie, and has nearly the same volume.", "The relaxed crystal is itself among the listed phases, one from the Materials Project, and the Materials Project or the COD lists a sample in its space group.", "Against the structure on which the magnetic orders were first compared, the lowest one's relaxation shifts atoms by up to 0.06 Å.", "Without a U, the gap in r²SCAN of a compound with moments on an open d shell can be several times too narrow."]}, "run_times": {"relaxation_and_ground_state": ["The learned potential PET-MAD, first guess at the structure, which DFT may not use (36 atoms): 14 s on 4 vCPUs (AMD EPYC).", "r²SCAN single point, 21 runs: from 13 s (36 atoms, 108 k-points, light settings) to 3.5 min (36 atoms, 240 k-points, spin-polarised) on 16 vCPUs (AMD EPYC), summing to 23 min.", "r²SCAN relaxation, 4 runs (spin-polarised): from 92 s to 3.0 min (both of those: 36 atoms, 90 k-points, 7 steps) on 16 vCPUs (AMD EPYC), summing to 8.3 min.", "r²SCAN single point with band energies, 2 runs (72 atoms, 120 k-points, spin-polarised): 2.0 min (bands at 26 k-points) and 4.3 min (bands at 67 k-points) on 16 vCPUs (AMD EPYC).", "Together these used 10 vCPU-hours."]}}